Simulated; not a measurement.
{"formula": "CrIr2Pd", "space_group": "R-3m", "property": "relaxed structure and formation energy", "method": {"name": "r²SCAN", "program": "dft", "known_error": "On magnetic metals in our tests, it missed measured formation enthalpies by 0.08 eV per atom and volumes by 2% on average. Its competing phases and elements may have used any of our builds. Put on one zero, their energies agreed within 0.13 meV per atom in nine of ten, but about one magnetic run in fifty ended in another state."}, "notes": ["A learned potential took the relaxation's first steps, and DFT finished it. No distortion of lower symmetry was looked for, except any that an order of spins or orbitals brings, so the crystal may be unstable against one.", "The values with spin–orbit coupling rest on a further run, with no atom moved and the spins started along c. All the others leave it out.", "The hull is built from a list of measured and predicted phases of these elements, in the same method. Most of those were relaxed by a learned potential and then loosely by DFT, which in a few left the potential's cell as it was.", "In our tests the cohesive energies of 22 transition metals missed by 0.4 eV per atom on average, and a compound carries its elements' errors in proportion.", "The states at the Fermi level are averaged over about 0.1 eV.", "Our list of phases has no other structure of this formula, so none was compared.", "r²SCAN puts the magnetic metals Cr, Fe and Co too low in energy beside many of their compounds, so one that has been made can seem unstable, most of all where that element is among its competing phases. In our tests, the formation energies of CoSb, Co₂P, Zr₂Co, HfCo₂, FeGe, FeSi and Cr₃Si lay about 0.1 to 0.2 eV per atom above measured ones, but those of Pt's alloys with Cr or Fe (CrPt₃, FePt, FePt₃ and Fe₃Pt) lay about as far below.", "r²SCAN can give a metal moments that are too large, or that the real one lacks, and can choose the wrong order."], "caution": "Some of these results are doubtful; see the notes after them.", "structure": {"cell": {"a": 2.716, "c": 26.403}, "sites": [["Cr", "3a", 0, 0, 0], ["Ir", "6c", 0, 0, 0.2555], ["Pd", "3b", 0, 0, 0.5]], "relaxed_in": "r²SCAN", "before_relaxation": {"source": "a calculated one from the Alexandria database", "space_group": "R-3m", "cell": {"a": 2.709, "c": 26.56}, "sites": [["Cr", "3a", 0, 0, 0], ["Ir", "6c", 0, 0, 0.2564], ["Pd", "3b", 0, 0, 0.5]]}}, "values": {"formation_energy_eV_per_atom": -0.111, "energy_above_hull_meV_per_atom": 109, "cohesive_energy_eV_per_atom": 5.57, "band_gap_eV": 0.0, "states_at_fermi_level_per_eV_per_atom": 0.84, "unenhanced_sommerfeld_coefficient_mJ_per_K2_per_mol_of_atoms": 1.98, "density_g_per_cm3": 16.03, "volume_Å3_per_atom": 14.06, "magnetic_order": "antiferromagnetic", "kind_of_order_is_decided_in_this_method": true, "net_moment_μB_per_formula_unit": 0.0, "formation_energy_with_spin_orbit_eV_per_atom": -0.114, "band_gap_with_spin_orbit_eV": 0.0, "states_at_fermi_level_with_spin_orbit_per_eV_per_atom": 0.85, "dimensions_of_bonding": 3, "is_polar": false, "nearest_neighbours_Å": {"Cr–Ir": 2.59, "Pd–Pd": 2.72}, "neighbours": {"Cr": "6 Ir at 2.59 Å and 6 Cr at 2.72 Å [cuboctahedron]", "Ir": "3 Cr at 2.59 Å, 6 Ir at 2.72 Å and 3 Pd at 2.82 Å [cuboctahedron]", "Pd": "6 Pd at 2.72 Å and 6 Ir at 2.82 Å [cuboctahedron]"}, "lowest_mixture_of_other_formulas": [{"formula": "CrIr3", "space_group": "Pm-3m", "share_of_atoms": 0.667, "formation_energy_eV_per_atom": -0.249, "structure_is_from": "the Materials Project"}, {"formula": "CrPd3", "space_group": "Pm-3m", "share_of_atoms": 0.333, "formation_energy_eV_per_atom": -0.161, "structure_is_from": "the Materials Project"}], "energy_above_that_mixture_meV_per_atom": 109}, "notes_on_the_results": {"notes": ["The formation energy is relative to antiferromagnetic bcc Cr, fcc Ir and fcc Pd (ferromagnetic in r²SCAN, unlike the real metal; the moments lower that metal by about 10 meV per Pd atom).", "In its magnetic order, a distortion strains the crystal by up to 0.8% and shifts atoms by up to 0.02 Å, which is averaged out in the structure that is given."]}, "run_times": {"relaxation_and_ground_state": ["The learned potential PET-OMat, first guess at the structure, which DFT may not use (4 atoms): 7 s on 4 vCPUs (AMD EPYC).", "r²SCAN single point, 6 runs: from 5 s (4 atoms, 784 k-points, light settings) to 17 s (4 atoms, 1,600 k-points, spin-polarised, light settings) on 4 vCPUs (AMD EPYC), summing to 62 s.", "r²SCAN single point, 10 runs (spin-polarised): from 8 s (8 atoms, 392 k-points, light settings) to 65 s (16 atoms, 400 k-points, light settings) on 16 vCPUs, summing to 5.3 min.", "r²SCAN relaxation, 2 runs (4 atoms, 784 k-points, spin-polarised): 22 s (6 steps) and 35 s (10 steps) on 4 vCPUs (AMD EPYC).", "r²SCAN relaxation, 7 runs (spin-polarised): from 16 s (8 atoms, 336 k-points, 5 steps) to 1.8 min (8 atoms, 2,700 k-points, 6 steps) on 16 vCPUs (AMD EPYC), summing to 5.5 min.", "r²SCAN single point with band energies (8 atoms, 2,700 k-points, bands at 477 k-points, spin-polarised): 75 s on 16 vCPUs (AMD EPYC).", "r²SCAN single point with density of states (8 atoms, 225 k-points, 1,800-point k-mesh for the density of states, spin-polarised): 22 s on 16 vCPUs (AMD EPYC).", "r²SCAN+SOC single point with density of states (8 atoms, 225 k-points, 1,800-point k-mesh for the density of states): 56 s on 16 vCPUs (AMD EPYC).", "Together these used 3.7 vCPU-hours."]}}